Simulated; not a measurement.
{"formula": "Yb2Pd(BO3)2", "space_group": "P-1", "property": "Bader charges", "method": {"name": "r²SCAN, with Bader's analysis of the density", "program": "our DFT code", "known_error": "In our tests on over 100 crystals, our DFT code's and VASP's mean charges of an element differed by 0.01 e in the median, and by about 0.3 e at most, in perchlorates, where our DFT code's match a calculation with all the electrons."}, "notes": ["Sites are numbered by element in the order of the structure's list, and are given only where an element's atoms differ by 0.05 e or more.", "A Bader charge is not an oxidation state: in a salt it's usually smaller, and in an alloy it also counts how the atoms share the space.", "Our own script averages the atoms' charges, and gives any maximum of the density on a bond between two like atoms of a non-metal or metalloid to those atoms.", "The values leave out spin–orbit coupling.", "The remaining notes are on the crystal's structure and ground state.", "r²SCAN binds trivalent Yb too weakly, by about 0.6 eV for each Yb atom beyond its usual error, and divalent YbCl₂ by 0.4, in our tests against measurement. It also puts Yb's filled 4f levels too high, which narrows the gap of a compound of divalent Yb or closes it.", "r²SCAN can give a metal moments that are too large, or that the real one lacks, and can choose the wrong order."], "caution": "Some of these results are doubtful; see the notes after them.", "values": {"mean_charges_e": null}, "structure": {"cell": {"a": 4.658, "b": 5.717, "c": 5.943, "alpha": 62.99, "beta": 71.42, "gamma": 67.31}, "sites": [["Yb", "2i", 0.2153, 0.3246, 0.2857], ["Pd", "1a", 0, 0, 0], ["B", "2i", 0.4857, 0.7195, 0.263], ["O", "2i", 0.1766, 0.704, 0.3548], ["O", "2i", 0.3091, 0.4633, 0.8481], ["O", "2i", 0.4335, 0.0924, 0.705]], "relaxed_in": "r²SCAN", "starting_structure": "a calculated one from the Alexandria database"}, "ground_state": {"method": "r²SCAN", "program": "our DFT code", "energy_above_hull_meV_per_atom": 226, "magnetic_order": "antiferromagnetic", "kind_of_order_is_decided_in_this_method": false}, "notes_on_the_results": {"notes": ["A run for this analysis departs from the ground state's: a moment differs by 1.39 μB. So one of the two isn't converged, or they are in different states. For that reason its figures, which follow, don't count as the crystal's values.", "Bader charges, in e, as each element's mean: Yb +1.96, Pd +0.51, B +2.40 and O −1.54.", "Where an element's atoms differ, their charges by site are: O1 −1.51, O2 −1.59 and O3 −1.52.", "The atoms' regions have mean volumes, in Å³, of: Yb 13.8, Pd 18.7, B 1.4 and O 13.1.", "The remaining notes are on the crystal's structure and ground state.", "The magnetic order is undecided, since the lowest states are too close to rank with confidence.", "The ground state's Fermi level lies less than 0.1 eV above a gap of about 0.5 eV, with 2 electrons between them for every 22 atoms, and less than 0.1 eV below a gap of about 0.5 eV, with 2 holes between them for every 22 atoms.", "With an open 4f shell on Yb, the crystal may really have a gap: in our tests r²SCAN left none in NaYbS₂, to which HSE06 gave 2.2 eV."]}, "run_times": {"this_property": ["Our DFT code, r²SCAN single point with Bader charges, with its SCF unconverged (22 atoms, 384 k-points, spin-polarised): 4.5 min on 16 vCPUs (AMD EPYC).", "Our DFT code, r²SCAN single point with Bader charges (22 atoms, 384 k-points, spin-polarised): 31 min on 32 vCPUs (Intel Xeon).", "Together these used 18 vCPU-hours."]}}